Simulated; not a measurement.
{"formula": "Tl2MnGaSe4", "space_group": "I-4", "property": "effective masses", "method": {"name": "r²SCAN+rVV10 without spin–orbit coupling or phonons, as the bare bands' conductivity masses, averaged over each edge's carriers at 300 K", "program": "The DFT code and BoltzTraP2 26.3.1", "known_error": "We have no test on magnets, whose masses depend strongly on the functional."}, "notes": ["A carrier's mass is the harmonic mean over directions.", "The distance to the next band is the least at one k-point, among the states within 0.1 eV of the edge.", "The masses are averaged over magnetic domains.", "Spin–orbit coupling on its heavy atoms can change the masses markedly.", "The moments are held in their order, which a real crystal may have lost at 300 K. Another order, even of nearly the same energy, can halve or double a heavy mass.", "The magnetic cell is 4 times as large as the crystal's primitive cell. That folds the bands, so the next band can be the same one, brought from another wavevector.", "The remaining notes are on the crystal's structure and ground state.", "Without a U, the gap in r²SCAN+rVV10 of a compound with moments on an open d shell can be several times too narrow.", "r²SCAN+rVV10 can choose the wrong magnetic order, or give one to a crystal that really has none."], "caution": "Some of these results are doubtful; see the notes after them.", "structure": {"cell": {"a": 7.388, "c": 7.801}, "sites": [["Tl", "2a", 0, 0, 0], ["Tl", "2c", 0, 0.5, 0.25], ["Mn", "2b", 0, 0, 0.5], ["Ga", "2d", 0, 0.5, 0.75], ["Se", "8g", 0.1625, 0.2617, 0.6045]], "relaxed_in": "r²SCAN+rVV10", "starting_structure": "a calculated one from the Alexandria database"}, "values": {"electron_mass_mₑ": 2.5, "electron_masses_by_direction_mₑ": {"in the ab plane": 1.9, "along c": 7.1}, "electron_density_of_states_mass_mₑ": 3.7, "effective_density_of_conduction_states_at_300_K_per_cm3": 1.8e+20, "distance_to_the_next_conduction_band_of_its_spin_eV": 0.01, "hole_mass_mₑ": 2.0, "hole_masses_by_direction_mₑ": {"in the ab plane": 1.6, "along c": 4.1}, "hole_density_of_states_mass_mₑ": 2.5, "effective_density_of_valence_states_at_300_K_per_cm3": 9.8e+19, "distance_to_the_next_valence_band_of_its_spin_eV": 0.02}, "ground_state": {"method": "r²SCAN+rVV10", "program": "dft", "energy_above_hull_meV_per_atom": 71, "magnetic_order": "antiferromagnetic", "kind_of_order_is_decided_in_this_method": false}, "notes_on_the_results": {"notes": ["The real crystal may be a metal, without these band edges.", "The remaining notes are on the crystal's structure and ground state.", "The magnetic order is undecided, since the lowest states are too close to rank with confidence.", "The gap depends on the order: in r²SCAN+rVV10 and on the same k-points, another state, with a net moment of 4.0 μB per formula unit, has a gap that is 0.15 eV narrower.", "In its magnetic order, a distortion strains the crystal by up to 0.2% and shifts atoms by up to 0.05 Å, which is averaged out in the structure that is given.", "The ground state's band edges weren't searched for again with spin–orbit coupling, so its gap with that may be too wide."]}, "run_times": {"this_property": ["r²SCAN+rVV10 single point with band energies, 7 runs (32 atoms, 64 k-points, spin-polarised): from 81 s (bands at 1 k-point) to 17 min (bands at 320 k-points) on 16 vCPUs, summing to 46 min.", "BoltzTraP2, band interpolation and Boltzmann transport (32 atoms, 14 bands, 609 irreducible k-points): 24 s on 4 vCPUs (AMD EPYC).", "Together these used 12 vCPU-hours."]}}